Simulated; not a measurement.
{"formula": "SiO2", "space_group": "Pna2_1", "property": "spin–orbit splittings at the band edges", "method": {"name": "r²SCAN with spin–orbit coupling", "program": "dft", "known_error": "In our tests on 11 semiconductors with no atom heavier than tellurium, r²SCAN's split-off energies were typically 5% under the measured ones (in Carrier and Wei, arXiv:cond-mat/0403409), while its gaps are usually too narrow, and its spin splittings have had only one test against measurement (Sakano et al., arXiv:1205.3005)."}, "notes": ["The bands, and so the gap, were made self-consistent with spin–orbit coupling, with no atom moved.", "Coordinates of k are in the reciprocal axes of the conventional cell.", "The remaining notes are on the crystal's structure and ground state.", "A real form can lie above another if it is made at high pressure or temperature. DFT can also misrank two forms, as r²SCAN puts rutile above anatase, and hcp Co above bcc.", "The gap in r²SCAN is typically 20 to 30% too narrow, by our tests."], "caution": "The crystal's structure or ground state is in some doubt; see the notes after the results.", "structure": {"cell": {"a": 5.041, "b": 6.971, "c": 5.014}, "sites": [["Si", "4a", 0.0454, 0.1249, 0], ["O", "4a", 0.0159, 0.053, 0.3043], ["O", "4a", 0.1565, 0.6994, 0.4469]], "relaxed_in": "r²SCAN", "starting_structure": "a calculated one from the Alexandria database"}, "values": {"r²SCAN_gap_without_the_coupling_eV": 6.45, "r²SCAN_gap_with_the_coupling_eV": 6.45, "valence_top_at": "near k = (0, 0.12, 0)", "conduction_bottom_at": "Γ", "valence_spin_splitting_meV": 8, "valence_spin_splitting_coefficient_α_eV_Å": 0.05, "conduction_spin_splitting_meV": 0, "conduction_spin_splitting_coefficient_α_eV_Å": "under 0.05"}, "measured": ["Measured on SiO2 (amorphous, fused silica): band gap 8.9 eV.", "Measured on SiO2 (hexagonal, P3121): band gap 8.9 eV (direct).", "Measured on SiO2 (P3121): band gap 8.6 eV (XPS valence edge plus core-level electron energy loss onset)."], "ground_state": {"method": "r²SCAN", "program": "dft", "energy_above_hull_meV_per_atom": 6, "magnetic_order": "none"}, "notes_on_the_results": {"notes": ["Without the coupling, neither edge is a threefold level that lies clear of the other bands, so no split-off energy is given.", "Spins at the valence edge: the band's two branches lie 8.0 meV apart. The edge lies 0.113 Å⁻¹ from Γ, where time reversal makes them meet, and 7.8 meV higher than the band there. Near Γ they part by 2αk, with a linear coefficient α of 0.05 eV Å along [0 1 0] and next to nothing across it. The spins keep mostly to one axis, along [1 0 0]. Their component along it makes up 99% of their squared length, with each direction of k weighted by its splitting squared. Rashba's pattern makes up 42% of the spins' squared length, with the same weights.", "Spins at the conduction edge: the band's two branches lie within 1 meV of each other. Near Γ they have no splitting that is linear in k, or one with a coefficient under 0.05 eV Å.", "The remaining notes are on the crystal's structure and ground state.", "The crystal lies 6 meV per atom above another structure of this formula, a measured one (COD 9005017) in space group P3_221."]}, "run_times": {"this_property": ["r²SCAN+SOC single point with band energies (12 atoms, 72 k-points, with a search for the band edges over many further k-points): 19 s on 16 vCPUs (AMD EPYC)."]}}